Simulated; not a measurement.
{"film": "Ru", "face": "Ru(0001)", "precursor": "Ru(dmbd)(CO)3", "co_reactants": ["O2", "CH3OH"], "abbreviations": {"dmbd": "2,3-dimethylbutadiene, C6H10"}, "about": "A calculated cycle of thermal atomic layer deposition (ALD), in growth on one face of the film itself, so it says nothing of nucleation on another material. Its values are calculated, and use a measurement only where they say so. The precursor and the process may never have been tried, and volatility wasn't calculated. * marks an adsorbed species, (g) a gas and (s) a solid. Formulas show which atoms are joined, and no multiple bonds.", "caveat": "In rev-vdW-DF2's tests of this slab with Cl, CO and an adatom, a finer k-mesh than the energies' moved an energy of adsorption by up to 0.01 eV (0.5%), a wider cell (where the site was the same) by 0.01 eV (0.6%), and more held layers by 0.07 eV (3.3%), where the percentages are of those energies' mean size.", "series": ["Thermal ALD on Ru(0001) with O2 and then CH3OH, in which the metal's precursor changes", "Thermal ALD on Ru(0001) from Ru(dmbd)(CO)3, in which the co-reactant changes", "Thermal ALD from Ru(dmbd)(CO)3 and O2 and then CH3OH, in which the film or its face changes"], "conditions": "Ru(dmbd)(CO)3 at 10 Pa for 2 s, then O2 at 100 Pa for 10 s, then CH3OH at 100 Pa for 10 s, each followed by 5 s in vacuum.", "method": {"slab": "The slab was cut from the crystal at rev-vdW-DF2's lattice (a = 2.711, c = 4.276 Å), and is 6.4 Å thick, with its lowest 50% of atoms held.", "dft": "Plane-wave PAW DFT in our DFT code. Each adsorbed fragment and each step was calculated alone on a slab about 11 to 14 Å wide. Learned potentials proposed poses and paths, and rev-vdW-DF2 gave the structures and the adsorbates' harmonic vibrations. r²SCAN+rVV10, optB88-vdW and RPBE are single points on those. optB88-vdW is close kin to rev-vdW-DF2, so their agreement shows little. RPBE has no dispersion, and can leave a molecule unbound on those structures, which acts as a false barrier to its landing, so its kinetics means little for bulky precursors.", "network": "The steps were listed by rule: the loss of each ligand, the scissions of small fragments, chosen transfers of H and of ligands, and the ways to volatile products. A step outside that list may be faster. A metal complex or silane that any of our cycles doses is taken only in the pose in which it lands, even where a step makes it on the face. Some have a form that is lower by 0.2 to about 2 eV, so such a step can be far too slow. A larger ligand breaks down only by the one or two routes that a rough search with the learned potential PET-MAD found easiest, and takes H in one order. That choice matters: for one Ru precursor, adding other cycles' carbon fragments cut the growth 7 to 600 times, and the precursor's own deposition thousands of times.", "rates": "Harmonic transition-state theory, on the adsorbates' own modes less a saddle's lowest, with those under 50 cm⁻¹ raised to that, and ideal gases with their full entropy. There's no tunnelling, and equivalent paths count once. Diffusion and a molecule's landing in its adsorbed state are assumed to have no barrier. An atom joins or leaves a solid, with no barrier, as a bare adatom. On a flat face a lone one usually lies well above the solid, so the last ligand may leave more easily at a real step or island. A metal atom can also do so with one of the face's O, as at a kink, and in a further run with one halogen. Either can give etching, which may or may not be real. Where DFT's layers of a compound film's own elements, or of Al or Zn, gather into islands, atoms also pass straight between those and the solids, which can speed etching as well as growth, though a step's values are a lone adatom's. Other atoms first have to leave theirs.", "simulation": "Our own mean-field rate equations, with 15 sites a nm² and nothing fitted to measurements, ran from the clean face for up to 100 cycles. Residues can go on building up for thousands, so even a growth that isn't marked as still changing may later fall, or stop. By-products never return, one with a metal, Si or B but no C or H leaves no faster than its vapour pressure in that functional allows (where it isn't also a reactant, and the calculated solids and 100 Pa of O2 can make it up; RPBE's is often many powers of ten above the others', and can give false etching), and the face keeps its structure. In a cycle, residues stay on top and block the face, and a solid that their chemical potentials favour is only noted. The precursor was also run by itself, on the steps that all its cycles on this face share, and once more with its metal's carbides, nitrides, oxides and phosphides free to grow and one atomic layer of the film within reach. Any carbon of its own can also become graphite, with no barrier, in a third such run, and in no other. In those three its own O, and its N except on a nitride, are crowded as its other fragments are. No other solid has a surface of its own, so the model can miss the growth of an oxide that ends a real window. The cycles ended sooner only where they repeated exactly, or were very slow to integrate. Any others are marked as still changing if their deposit varied by over 5% plus 0.005 atoms a nm² in the last 30, unless they swing. A swing's mean can depend on the time steps. Bare foreign adatoms that are under 1e-20 a site name no solid, unless the face also holds islands of them, or bare carbon chains.", "crowding": "A fragment's binding weakens as in DFT's layers of it, or of one with the same two or more atoms other than H, and steeply beyond the densest, which a small cell can make too sharp for a large ligand. Any other, and NH3, is raised by the layer's spreading pressure times its van der Waals footprint, and if it's volatile by at most its binding. Any attraction in DFT's layers is left out, unless single atoms gather into islands. A gas with a calculated vapour pressure counts as volatile above 1e-4 Pa, a sharp switch that can itself start or stop the growth. Only this cycle's own layers lend their curves, so another cycle on this face may crowd the same fragment differently. A molecule that may lie on top of the layer takes almost no room, so one that evaporates slowly can pile up past a layer. A metal complex's saddle is raised as its reactants are, and any other by the mean of its two sides. There are no hydrogen bonds between unlike species, so NH3 and H2O are hindered too much. In 5678 of our rev-vdW-DF2 calculations of a fragment or a saddle in a layer of another, made after this rule was chosen, the mean rise was 0.52 eV, and 0.80 eV by this rule, whose mean error was 0.50 eV (77% of the rises' mean size). 40% of those layers were of O, CO, Cl or F, and 75% on pure metals. A full layer can jam, since a step's products need their whole size in it, which can give a false lack of growth. Growth can be very sensitive to those sizes: making one residue 7% smaller cut one cycle's a hundredfold, and giving fragments that differ only in H their own sizes, in place of one, moved some onsets by over 200 K, in several functionals alike. The model also assumes that H crowds only H, that bare metal atoms crowd only each other, that a co-reactant's own O, N, halogen, Si, B, Al or Zn species crowd only each other (but for O beside a halide or oxide precursor), and that all the rest crowd each other. In DFT's layers those groups do crowd each other. The assumption stands in for a real layer's defects and for reactions on top of it, so the groups' amounts can add up to more than a real face holds. One further run has a single group. Where a layer was calculated in two cells, and its lone fragment binds more strongly in the wider one than in the narrower, that gain is left out, as is any smaller repulsion."}, "checks_against_measurements": ["This model missed our pass mark against published processes (70% of each outcome right, and temperatures within 50 K, better than guessing their median and 75% in order). So did an earlier version, whose cases guided its changes. It ran at its own doses, on flat faces, and is fitted to no case, but wasn't built blind to any. Growth counted, self-limited or not, at any temperature that the paper tried, unless one foreign solid stayed favoured. The figures are rev-vdW-DF2's. Its new cases are too few for a pass. Of 6 processes that grew the metal, it grew it in 3, but all of those are just old cases with one more dose. In 6 that grew an oxide or a nitride, it grew no metal, but nothing else either. For 7 precursors, its temperatures of decomposition were a mean 219 K from the published ones (42% of the absolute temperature; +162 K with its sign), or 120 K (23%; +40 K) if their carbon can become graphite, against 85 K for guessing their median. Many of the published ones are only upper bounds, and one is disputed. On the old cases, which are no test of the changes, it grew the metal in 19 of the 24 that did (RPBE in 4, and rev-vdW-DF2 in 2 if every adsorbate crowds every other), and wrongly in 3 of the 11 that didn't. It was off by 78 K (16%; +58 K) in 18 lowest reported temperatures of growth, against 47 K for guessing, and by 267 K (50%; +255 K) in 8 of decomposition, or 126 K (24%; +37 K) with graphite, against 86 K. Temperatures outside 50 to 650 °C count as those ends, and without graphite 9 of the 15 precursors didn't decompose below 650 °C. Most of the processes that grew the metal burn the ligands of Ru, Rh or Ir, and none confirms the model's growth from a chloride, or of a silicide or an aluminide.", "Against the tabulated enthalpies of 26 whole reactions of 12 precursors (halides, carbonyls and RuO₄), for each molecule of precursor, the mean absolute error was 1.57 eV (47% of the mean size) in rev-vdW-DF2, 1.59 (47%) in r²SCAN+rVV10, 1.94 (57%) in optB88-vdW and 1.76 (52%) in RPBE. Every one was too far uphill in every method, so the methods' spread doesn't show this error. VASP repeated three of them in all but RPBE, and was a further 0.05 to 0.36 eV uphill (2% to 13% of the error). In rev-vdW-DF2, 93 differences between them of over 0.3 eV (5.1 on average) were 15% off, and 95% had the right sign. So rev-vdW-DF2 missed our pass mark (0.5 eV and 15%). For 3 that burn two precursors' ligands, the mean absolute error was 5.53 eV (8.9% of the mean size) in rev-vdW-DF2, 4.46 (7.1%) in r²SCAN+rVV10, 5.67 (9.1%) in optB88-vdW and 4.88 (7.8%) in RPBE. So rev-vdW-DF2 missed our pass mark (the same).", "Against 15 barriers of small molecules on Ru, Rh, Ir and NiAl, derived from measurements (three are those of functionals that match molecular beams, one of them RPBE), the mean absolute error was 0.41 eV (46% of the mean size) in rev-vdW-DF2, 0.50 (55%) in r²SCAN+rVV10, 0.35 (39%) in optB88-vdW and 0.16 (18%) in RPBE. On average rev-vdW-DF2 put the 7 from the gas 0.56 eV (77%) too low, the 5 splittings on the surface 0.29 eV (31%) too low and the 3 recombinations 0.28 eV (22%) too high. In rev-vdW-DF2, 29 differences between them of over 0.2 eV (0.87 on average) were 58% off, and 86% had the right sign. So rev-vdW-DF2 missed our pass mark (0.2 eV and 25%, with differences under 50% off and 85% right in sign). RPBE met it. Trends between faces are barely tested. No measured case had a halogen, a precursor or a large ligand, or was on Mo or a silicide.", "Against 9 binding energies of H, O and small molecules on Ru, Rh and Ir, derived from measurements, the mean absolute error was 0.33 eV (29% of the mean size) in rev-vdW-DF2, 0.49 (43%) in r²SCAN+rVV10, 0.33 (29%) in optB88-vdW and 0.29 (25%) in RPBE. In rev-vdW-DF2, all of them were too strong. RPBE's error is mostly that of NH₃ and two alkanes, which it binds too weakly or not at all. In rev-vdW-DF2, 7 differences between them of over 0.2 eV (0.61 on average) were 25% off, and 100% had the right sign. So rev-vdW-DF2 missed our pass mark (0.2 eV and 25%, with differences under 50% off and 85% right in sign). Trends between faces are barely tested. No measured case had a halogen, a precursor or a large ligand, or was on Mo or a compound."], "this_network": {"fragments": 88, "steps": {"with a saddle": 152, "with no saddle on their lowest proposed path": 5, "with an estimated top": 5}, "layers": 11}, "how_steps_are_given": "Each functional's list is the reaction energy and the barrier (electronic, in eV), and log10 of the rate constant per second at 200, 300 and 400 °C. All are for the bare face, and count from reactants that lie apart, so crowding changes them. A rate is the constant times each reactant's coverage, and a landing's is for one site at its dose's pressure. The bonds and the prefactor are rev-vdW-DF2's, and the prefactor goes with the electronic barrier at 300 °C. The lists of fastest steps rank only scissions, chosen transfers and desorption, and not additions or most other reverse steps, which may be faster.", "cycle": {"simulation": "rev-vdW-DF2's at 300 °C", "outcome": "self-limited growth", "its last cycle's balance for each Ru atom, to two figures, without traces but with side reactions, which an endless supply of gas can make huge": "Ru(dmbd)(CO)3(g) + 66 CH3OH(g) + 8.7 O2(g) → Ru(s) + 11 CO2(g) + 64 CO(g) + 140 H2(g) + 0.085 H2O(g)", "route": "One closed route along that cycle's net flows, for one unit of Ru. Others run beside it, so its net reaction needn't be the balance. On balance this route takes up no CH3OH.", "net": {"reaction": "Ru(dmbd)(CO)3(g) + 3 O2(g) → Ru(s) + 9 CO(g) + 5 H2(g)", "electronic energy, and free energy at 200, 300 and 400 °C with each gas at 1 bar, in eV": {"rev-vdW-DF2": [-0.99, -9.1, -10.5, -11.91], "r²SCAN+rVV10": [0.08, -8.02, -9.43, -10.83], "optB88-vdW": [-1.49, -9.6, -11.0, -12.41], "RPBE": [-1.89, -10.0, -11.4, -12.81]}, "agreement": "The functionals agree on the sign at 300 °C, where they differ by up to 1.97 eV, or 19% of its mean size.", "by_other_methods": {"about": "Enthalpy at 298 K, partly from measurement. The gases and the solid's free atoms are in each method, in Gaussians, with rev-vdW-DF2's vibrations. The atoms condense by their elements' measured enthalpies of sublimation (CRC Handbook, 2000), and a compound forms from its elements in rev-vdW-DF2. It has no spin–orbit coupling, whose lowering of a heavy atom would put deposition further downhill. No rate or simulation uses it. Against the tabulated enthalpies of 12 reductions of gaseous halides and oxides by H₂, the mean absolute error was 0.46 eV (20% of the mean size) in ωB97M-V, 0.55 (23%) in ωB97M(2) and 0.35 (15%) in CCSD(T). So ωB97M-V missed our pass mark (0.5 eV and 15%). On the 26 reactions by which the slabs' methods were checked, the mean absolute error was 0.72 eV (21% of the mean size) in ωB97M-V, 0.85 (25%) in ωB97M(2) and 0.32 (9.4%) in CCSD(T). On the 3 that burn ligands, the mean absolute error was 1.68 eV (2.7% of the mean size) in ωB97M-V, 1.68 (2.7%) in ωB97M(2) and 0.32 (2.1%) in CCSD(T) (on the 1 that gave a value). No scored case had Rh or Ir.", "enthalpy_at_25_°C_eV": {"CCSD(T)": -5.59, "ωB97M-V": -5.54, "ωB97M(2)": -4.73}}}, "doses": [{"dose": "Ru(dmbd)(CO)3", "sum": "Ru(dmbd)(CO)3(g) → Ru(s) + CH2C(C)C(C)CH2* + 3 CO(g) + 3 H2(g)", "steps": [{"step": "Ru(dmbd)(CO)3(g) → Ru(dmbd)(CO)3*", "rev-vdW-DF2": [-3.77, 0.0, 3.7, 3.7, 3.6], "r²SCAN+rVV10": [-4.39, 0.0, 3.7, 3.7, 3.6], "optB88-vdW": [-3.63, 0.0, 3.7, 3.7, 3.6], "RPBE": [-0.92, 0.0, 3.7, 3.7, 3.6]}, {"step": "Ru(dmbd)(CO)3* → Ru(CH3C(CH)C(CH2)CH3)(CO)3* + H*", "note": "Its top is the highest of several saddles.", "rev-vdW-DF2": [-0.33, 0.28, 12.8, 12.9, 13.0], "r²SCAN+rVV10": [-0.41, 0.17, 13.0, 13.1, 13.1], "optB88-vdW": [-0.18, 0.41, 11.4, 11.7, 12.0], "RPBE": [-0.36, 0.57, 9.6, 10.3, 10.8], "bonds_at_the_saddle": "C–H 1.59 Å", "log10_prefactor": 15.3}, {"step": "Ru(CH3C(CH)C(CH2)CH3)(CO)3* → Ru(CO)3* + CH3C(CH)C(CH2)CH3*", "rev-vdW-DF2": [-0.63, 0.07, 11.8, 12.0, 12.1], "r²SCAN+rVV10": [-0.69, 0.11, 11.4, 11.6, 11.8], "optB88-vdW": [-0.53, 0.0, 12.7, 12.7, 12.7], "RPBE": [-0.53, 0.0, 13.0, 13.1, 13.1], "bonds_at_the_saddle": "Ru–C 2.80 Å", "log10_prefactor": 12.6}, {"step": "CH3C(CH)C(CH2)CH3* → CH3C(C)C(CH2)CH3* + H*", "rev-vdW-DF2": [-0.33, 0.25, 11.4, 11.7, 12.0], "r²SCAN+rVV10": [-0.37, 0.25, 11.4, 11.8, 12.0], "optB88-vdW": [-0.31, 0.27, 11.2, 11.6, 11.8], "RPBE": [-0.33, 0.25, 11.4, 11.7, 12.0], "bonds_at_the_saddle": "C–H 1.59 Å", "log10_prefactor": 13.9}, {"step": "CH3C(C)C(CH2)CH3* → CH3C(C)C(CH)CH3* + H*", "rev-vdW-DF2": [-0.56, 0.18, 12.2, 12.4, 12.5], "r²SCAN+rVV10": [-0.62, 0.16, 12.5, 12.6, 12.7], "optB88-vdW": [-0.47, 0.27, 11.3, 11.6, 11.9], "RPBE": [-0.53, 0.21, 11.9, 12.1, 12.3], "bonds_at_the_saddle": "C–H 1.49 Å", "log10_prefactor": 14.0}, {"step": "CH3C(C)C(CH)CH3* → CH3C(C)C(C)CH3* + H*", "rev-vdW-DF2": [-0.27, 0.3, 11.0, 11.4, 11.7], "r²SCAN+rVV10": [-0.29, 0.31, 10.9, 11.3, 11.6], "optB88-vdW": [-0.24, 0.33, 10.6, 11.1, 11.4], "RPBE": [-0.27, 0.3, 10.9, 11.4, 11.7], "bonds_at_the_saddle": "C–H 1.59 Å", "log10_prefactor": 14.0}, {"step": "CH3C(C)C(C)CH3* → CH3C(C)C(C)CH2* + H*", "rev-vdW-DF2": [-0.09, 0.78, 6.2, 7.3, 8.2], "r²SCAN+rVV10": [-0.2, 0.73, 6.6, 7.7, 8.5], "optB88-vdW": [0.01, 0.88, 5.0, 6.4, 7.4], "RPBE": [0.14, 0.99, 3.9, 5.5, 6.6], "bonds_at_the_saddle": "C–H 1.47 Å", "log10_prefactor": 14.2}, {"step": "CH3C(C)C(C)CH2* → CH2C(C)C(C)CH2* + H*", "rev-vdW-DF2": [-0.02, 0.9, 4.7, 6.1, 7.1], "r²SCAN+rVV10": [-0.12, 0.86, 5.1, 6.4, 7.4], "optB88-vdW": [0.08, 1.0, 3.7, 5.3, 6.4], "RPBE": [0.23, 1.12, 2.4, 4.2, 5.5], "bonds_at_the_saddle": "C–H 1.45 Å", "log10_prefactor": 14.0}, {"step": "Ru(CO)3* → Ru(CO)2* + CO*", "note": "Its top isn't a converged saddle, but is held where a learned potential's was.", "rev-vdW-DF2": [-0.11, 0.21, 11.0, 11.3, 11.6], "r²SCAN+rVV10": [-0.18, 0.24, 10.7, 11.1, 11.4], "optB88-vdW": [-0.08, 0.23, 10.8, 11.2, 11.5], "RPBE": [-0.05, 0.26, 10.4, 10.9, 11.2], "log10_prefactor": 13.2}, {"step": "Ru(CO)2* → Ru(CO)* + CO*", "rev-vdW-DF2": [0.18, 0.41, 9.1, 9.9, 10.5], "r²SCAN+rVV10": [0.25, 0.51, 8.0, 9.0, 9.7], "optB88-vdW": [0.07, 0.33, 10.0, 10.6, 11.1], "RPBE": [-0.23, 0.13, 12.1, 12.4, 12.6], "bonds_at_the_saddle": "Ru–O 3.27 Å", "log10_prefactor": 13.5}, {"step": "Ru(CO)* → Ru* + CO*", "rev-vdW-DF2": [-0.19, 0.27, 10.0, 10.5, 10.9], "r²SCAN+rVV10": [-0.21, 0.27, 9.9, 10.5, 10.8], "optB88-vdW": [-0.22, 0.26, 10.1, 10.5, 10.9], "RPBE": [-0.22, 0.31, 9.6, 10.2, 10.6], "bonds_at_the_saddle": "Ru–C 2.84 Å", "log10_prefactor": 12.9}, {"step": "CO* → CO(g)", "times": "3", "rev-vdW-DF2": [2.03, 2.03, -5.3, -1.7, 0.8], "r²SCAN+rVV10": [2.22, 2.22, -7.3, -3.4, -0.6], "optB88-vdW": [1.99, 1.99, -4.8, -1.3, 1.1], "RPBE": [1.65, 1.65, -1.2, 1.7, 3.7], "log10_prefactor": 16.2}, {"step": "2 H* → H2*, with no saddle by assumption", "times": "3", "note": "Many starts of H2* fell apart as they relaxed on the learned potential PET-MAD, so the simulation lets it split and rejoin with no saddle, beside any path that has one. DFT didn't test that.", "reaction_energy_eV": {"rev-vdW-DF2": 0.71, "r²SCAN+rVV10": 0.77, "optB88-vdW": 0.67, "RPBE": 0.66}}, {"step": "H2* → H2(g)", "times": "3", "rev-vdW-DF2": [0.52, 0.52, 9.1, 9.9, 10.5], "r²SCAN+rVV10": [0.69, 0.69, 7.3, 8.5, 9.3], "optB88-vdW": [0.44, 0.44, 9.9, 10.6, 11.1], "RPBE": [0.28, 0.28, 11.6, 12.0, 12.3], "log10_prefactor": 14.5}, {"step": "Ru* → Ru(s)", "reaction_energy_eV": {"rev-vdW-DF2": -1.34, "r²SCAN+rVV10": -1.37, "optB88-vdW": -1.26, "RPBE": -1.24}}]}, {"dose": "O2", "sum": "CH2C(C)C(C)CH2* + 3 O2(g) → 6 CO(g) + 2 H2(g)", "steps": [{"step": "O2(g) → O2*", "times": "3", "rev-vdW-DF2": [-1.0, 0.0, 5.2, 5.1, 5.1], "r²SCAN+rVV10": [-0.82, 0.0, 5.2, 5.1, 5.1], "optB88-vdW": [-1.02, 0.0, 5.2, 5.1, 5.1], "RPBE": [-0.36, 0.0, 5.2, 5.0, 4.7]}, {"step": "O2* → 2 O*, with no saddle by assumption", "times": "3", "note": "Many starts of O2* fell apart as they relaxed on the learned potential PET-MAD, so the simulation lets it split and rejoin with no saddle, beside any path that has one. DFT didn't test that.", "reaction_energy_eV": {"rev-vdW-DF2": -5.12, "r²SCAN+rVV10": -5.59, "optB88-vdW": -5.11, "RPBE": -4.73}}, {"step": "CH2C(C)C(C)CH2* + O* → CH2C(C)C(C)CH2O*", "rev-vdW-DF2": [1.21, 1.69, -4.7, -1.6, 0.6], "r²SCAN+rVV10": [1.38, 1.95, -7.5, -3.9, -1.3], "optB88-vdW": [1.19, 1.63, -4.1, -1.1, 1.0], "RPBE": [1.18, 1.66, -4.4, -1.3, 0.8], "bonds_at_the_saddle": "C–O 1.99 Å", "log10_prefactor": 13.3}, {"step": "CH2C(C)C(C)CH2O* → CH2C(C)C(C)CHO* + H*", "rev-vdW-DF2": [-0.28, 0.91, 5.0, 6.4, 7.5], "r²SCAN+rVV10": [-0.37, 0.9, 5.0, 6.5, 7.5], "optB88-vdW": [-0.18, 1.0, 4.0, 5.6, 6.7], "RPBE": [-0.22, 1.03, 3.7, 5.3, 6.5], "bonds_at_the_saddle": "C–H 1.59 Å", "log10_prefactor": 14.4}, {"step": "CH2C(C)C(C)CHO* → CH2C(C)C(C)CO* + H*", "rev-vdW-DF2": [0.16, 0.79, 6.8, 8.1, 9.0], "r²SCAN+rVV10": [0.16, 0.87, 6.0, 7.4, 8.4], "optB88-vdW": [0.19, 0.79, 6.9, 8.1, 9.0], "RPBE": [-0.05, 0.58, 9.0, 9.9, 10.5], "bonds_at_the_saddle": "C–H 1.56 Å", "log10_prefactor": 15.0}, {"step": "CH2C(C)C(C)CO* → CH2C(C)CC* + CO*", "rev-vdW-DF2": [-0.51, 0.65, 6.9, 8.1, 8.9], "r²SCAN+rVV10": [-0.61, 0.71, 6.3, 7.5, 8.4], "optB88-vdW": [-0.54, 0.61, 7.3, 8.4, 9.1], "RPBE": [-0.62, 0.71, 6.3, 7.5, 8.4], "bonds_at_the_saddle": "C–C 2.05 Å", "log10_prefactor": 13.8}, {"step": "CH2C(C)CC* → CH2CCC* + C*", "rev-vdW-DF2": [-0.16, 1.26, 0.9, 3.1, 4.7], "r²SCAN+rVV10": [-0.24, 1.39, -0.6, 1.9, 3.7], "optB88-vdW": [-0.17, 1.22, 1.3, 3.5, 5.0], "RPBE": [-0.15, 1.09, 2.7, 4.6, 6.0], "bonds_at_the_saddle": "C–C 1.91 Å", "log10_prefactor": 14.2}, {"step": "CH2CCC* → CHCCC* + H*", "rev-vdW-DF2": [-0.12, 0.62, 8.1, 9.0, 9.7], "r²SCAN+rVV10": [-0.19, 0.59, 8.4, 9.3, 9.9], "optB88-vdW": [-0.02, 0.71, 7.1, 8.2, 9.0], "RPBE": [0.0, 0.72, 7.0, 8.1, 8.9], "bonds_at_the_saddle": "C–H 1.50 Å", "log10_prefactor": 14.5}, {"step": "CHCCC* → CHC* + C2*", "rev-vdW-DF2": [-0.2, 1.25, -0.1, 2.2, 3.7], "r²SCAN+rVV10": [-0.32, -0.2, 2.0, 3.6], "optB88-vdW": [-0.15, 1.34, -1.0, 1.4, 3.1], "RPBE": [-0.18, 1.29, -0.4, 1.9, 3.5], "bonds_at_the_saddle": "C–C 1.91 Å", "log10_prefactor": 13.2}, {"step": "CHC* + O* → CHCO*", "rev-vdW-DF2": [0.84, 2.14, -9.6, -5.6, -2.8], "r²SCAN+rVV10": [0.98, 2.37, -12.0, -7.6, -4.5], "optB88-vdW": [0.85, 2.1, -9.2, -5.3, -2.5], "RPBE": [0.65, 2.05, -8.7, -4.9, -2.2], "bonds_at_the_saddle": "C–O 1.81 Å", "log10_prefactor": 13.2}, {"step": "CHCO* → CO* + CH*", "rev-vdW-DF2": [-0.89, 0.36, 10.0, 10.6, 11.1], "r²SCAN+rVV10": [-0.95, 0.43, 9.3, 10.1, 10.6], "optB88-vdW": [-0.99, 0.34, 10.2, 10.8, 11.3], "RPBE": [-1.11, 0.26, 11.1, 11.5, 11.9], "bonds_at_the_saddle": "C–C 1.74 Å", "log10_prefactor": 13.8}, {"step": "C2* + O* → CCO*", "rev-vdW-DF2": [0.15, 2.1, -9.1, -5.2, -2.5], "r²SCAN+rVV10": [0.38, 2.34, -11.6, -7.3, -4.2], "optB88-vdW": [0.06, 2.11, -9.2, -5.3, -2.5], "RPBE": [-0.3, 2.02, -8.3, -4.5, -1.9], "bonds_at_the_saddle": "C–O 1.78 Å", "log10_prefactor": 13.3}, {"step": "CCO* → CO* + C*", "rev-vdW-DF2": [-0.63, 0.38, 9.0, 9.6, 10.0], "r²SCAN+rVV10": [-0.81, 0.31, 9.7, 10.2, 10.6], "optB88-vdW": [-0.62, 0.43, 8.4, 9.2, 9.7], "RPBE": [-0.59, 0.44, 8.4, 9.1, 9.6], "bonds_at_the_saddle": "C–C 1.76 Å", "log10_prefactor": 13.0}, {"step": "CH* → C* + H*", "rev-vdW-DF2": [0.05, 0.84, 5.2, 6.6, 7.6], "r²SCAN+rVV10": [-0.04, 0.82, 5.4, 6.8, 7.8], "optB88-vdW": [0.11, 0.9, 4.6, 6.1, 7.2], "RPBE": [0.12, 0.9, 4.7, 6.2, 7.2], "bonds_at_the_saddle": "C–H 1.62 Å", "log10_prefactor": 14.1}, {"step": "C* + O* → CO*", "times": "3", "rev-vdW-DF2": [0.25, 2.28, -10.4, -6.1, -3.2], "r²SCAN+rVV10": [0.44, 2.51, -12.7, -8.1, -4.8], "optB88-vdW": [0.18, 2.3, -10.6, -6.3, -3.3], "RPBE": [-0.21, 2.21, -9.6, -5.5, -2.6], "bonds_at_the_saddle": "C–O 1.77 Å", "log10_prefactor": 13.9}, {"step": "CO* → CO(g)", "times": "6", "values": "as above"}, {"step": "2 H* → H2*, with no saddle by assumption", "times": "2", "values": "as above"}, {"step": "H2* → H2(g)", "times": "2", "values": "as above"}]}]}, "competing_reactions": {"fastest_steps_of_each_reactant_and_ligand": {"Ru(dmbd)(CO)3*": [{"step": "Ru(dmbd)(CO)3* → Ru(CH3C(CH)C(CH2)CH3)(CO)3* + H*", "values": "as above"}, {"step": "Ru(dmbd)(CO)3* → Ru(dmbd)(CO)2* + CO*", "rev-vdW-DF2": [-0.43, 0.2, 10.1, 10.6, 10.9], "r²SCAN+rVV10": [-0.44, 0.17, 10.5, 10.9, 11.1], "optB88-vdW": [-0.41, 0.27, 9.4, 10.0, 10.4], "RPBE": [-0.95, 0.0, 12.6, 12.6, 12.6], "bonds_at_the_saddle": "Ru–C 2.49 Å", "log10_prefactor": 12.4}, {"step": "Ru(dmbd)(CO)3* → Ru(CO)3* + dmbd*", "note": "Its top isn't a converged saddle, but is held where a learned potential's was.", "rev-vdW-DF2": [-0.54, 0.3, 2.7, 4.3], "r²SCAN+rVV10": [-0.63, 1.33, -0.3, 2.1, 3.9], "optB88-vdW": [-0.34, 1.31, -0.1, 2.3, 4.0], "RPBE": [-0.5, 1.12, 1.9, 4.0, 5.4], "log10_prefactor": 13.8}, {"step": "Ru(dmbd)(CO)3* → Ru(dmbd)(CO)3(g)", "rev-vdW-DF2": [3.77, 3.77, -20.1, -13.1, -8.2], "r²SCAN+rVV10": [4.39, 4.39, -26.7, -18.5, -12.8], "optB88-vdW": [3.63, 3.63, -18.7, -11.9, -7.1], "RPBE": [0.92, 0.92, 10.2, 12.0, 13.1], "log10_prefactor": 20.1}], "O2*": [{"step": "O2* → 2 O*", "note": "Its lowest proposed path had no saddle. Any further barrier is the height of a pose on that path over the lowest one.", "rev-vdW-DF2": [-5.12, 0.0, 13.0, 13.1, 13.1], "r²SCAN+rVV10": [-5.59, 0.0, 13.0, 13.1, 13.1], "optB88-vdW": [-5.11, 0.0, 13.0, 13.1, 13.1], "RPBE": [-4.73, 0.0, 13.0, 13.1, 13.1], "log10_prefactor": 13.1}, {"step": "O2* → O2(g)", "rev-vdW-DF2": [1.0, 1.0, 5.8, 7.5, 8.7], "r²SCAN+rVV10": [0.82, 0.82, 7.7, 9.1, 10.1], "optB88-vdW": [1.02, 1.02, 5.5, 7.3, 8.5], "RPBE": [0.36, 0.36, 12.6, 13.1, 13.1], "log10_prefactor": 16.3}], "CH3OH*": [{"step": "CH3OH* → CH3OH(g)", "rev-vdW-DF2": [0.76, 0.76, 8.6, 9.8, 10.7], "r²SCAN+rVV10": [0.92, 0.92, 6.9, 8.5, 9.5], "optB88-vdW": [0.78, 0.78, 8.4, 9.6, 10.5], "RPBE": [0.12, 0.12, 13.0, 13.1, 13.1], "log10_prefactor": 16.5}, {"step": "CH3OH* → CH3O* + H*", "rev-vdW-DF2": [-0.69, 0.74, 7.1, 8.1, 8.8], "r²SCAN+rVV10": [-0.77, 0.8, 6.4, 7.5, 8.3], "optB88-vdW": [-0.65, 0.78, 6.6, 7.7, 8.5], "RPBE": [-0.46, 0.84, 6.0, 7.2, 8.0], "bonds_at_the_saddle": "O–H 1.43 Å", "log10_prefactor": 14.6}, {"step": "CH3OH* → CH2OH* + H*", "rev-vdW-DF2": [-0.25, 0.66, 6.6, 7.5, 8.2], "r²SCAN+rVV10": [-0.35, 0.64, 6.7, 7.6, 8.3], "optB88-vdW": [-0.1, 0.77, 5.3, 6.5, 7.3], "RPBE": [0.07, 0.88, 4.2, 5.5, 6.5], "bonds_at_the_saddle": "C–H 1.50 Å", "log10_prefactor": 13.3}], "dmbd*": [{"step": "dmbd* → CH3C(CH)C(CH2)CH3* + H*", "rev-vdW-DF2": [-0.42, 0.22, 11.9, 12.1, 12.3], "r²SCAN+rVV10": [-0.47, 0.22, 11.8, 12.1, 12.3], "optB88-vdW": [-0.37, 0.27, 11.4, 11.7, 11.9], "RPBE": [-0.39, 0.25, 11.5, 11.8, 12.0], "bonds_at_the_saddle": "C–H 1.56 Å", "log10_prefactor": 14.0}, {"step": "dmbd* + O* → CH3C(CH)C(CH2)CH3* + OH*", "rev-vdW-DF2": [0.31, 1.32, 0.5, 2.8, 4.4], "r²SCAN+rVV10": [0.34, 1.42, -0.6, 1.9, 3.6], "optB88-vdW": [0.32, 1.37, 0.0, 2.3, 4.0], "RPBE": [0.28, 1.35, 0.2, 2.6, 4.2], "bonds_at_the_saddle": "C–H 1.50 Å, H–O 1.28 Å", "log10_prefactor": 14.4}, {"step": "dmbd* → dmbd(g)", "rev-vdW-DF2": [2.54, 2.54, -9.0, -4.2, -0.8], "r²SCAN+rVV10": [2.95, 2.95, -13.4, -7.8, -3.9], "optB88-vdW": [2.28, 2.28, -6.2, -1.9, 1.1], "RPBE": [0.68, 0.68, 10.8, 12.2, 13.1], "log10_prefactor": 18.2}], "CO*": [{"step": "CO* → CO(g)", "values": "as above"}, {"step": "CO* → C* + O*", "rev-vdW-DF2": [-0.25, 2.03, -8.7, -5.1, -2.5], "r²SCAN+rVV10": [-0.44, 2.07, -9.1, -5.4, -2.8], "optB88-vdW": [-0.18, 2.13, -9.8, -5.9, -3.2], "RPBE": [0.21, 2.42, -12.9, -8.5, -5.4], "bonds_at_the_saddle": "C–O 1.77 Å", "log10_prefactor": 12.8}]}, "the_precursor_alone": {"about": "One dose and purge of the precursor on the clean face at 400 °C, in rev-vdW-DF2's simulation.", "gases_given_off_less_taken_up_per_nm2": {"H2(g)": 8.7, "CO(g)": 8.7, "Ru(dmbd)(CO)3(g)": -2.9, "C2H2(g)": 0.25}, "left_on_each_nm2": {"CH3C(C)CCH*": 2.7, "C2*": 1.5, "CH*": 0.096, "CHC*": 0.061}, "one_of_its_routes": "Ru(dmbd)(CO)3(g) → Ru(s) + CH3C(C)CCH* + 1/2 C2H2(g) + 3 CO(g) + 5/2 H2(g)", "steps": [{"step": "Ru(dmbd)(CO)3(g) → Ru(dmbd)(CO)3*", "values": "as above"}, {"step": "Ru(dmbd)(CO)3* → Ru(CH3C(CH)C(CH2)CH3)(CO)3* + H*", "values": "as above"}, {"step": "Ru(CH3C(CH)C(CH2)CH3)(CO)3* → Ru(CO)3* + CH3C(CH)C(CH2)CH3*", "values": "as above"}, {"step": "CH3C(CH)C(CH2)CH3* → CH3C(C)C(CH2)CH3* + H*", "values": "as above"}, {"step": "CH3C(C)C(CH2)CH3* → CH3C(C)C(CH)CH3* + H*", "values": "as above"}, {"step": "CH3C(C)C(CH)CH3* → CH3C(C)CCH3* + CH*", "rev-vdW-DF2": [0.05, 0.79, 4.9, 6.4, 7.4], "r²SCAN+rVV10": [-0.07, 0.83, 4.5, 6.0, 7.1], "optB88-vdW": [0.05, 0.81, 4.8, 6.2, 7.3], "RPBE": [0.14, 0.83, 4.5, 6.0, 7.1], "bonds_at_the_saddle": "C–C 1.94 Å", "log10_prefactor": 13.3}, {"step": "Ru(CO)3* → Ru(CO)2* + CO*", "values": "as above"}, {"step": "CH3C(C)CCH3* → CH3C(C)CCH2* + H*", "rev-vdW-DF2": [-0.33, 0.33, 10.5, 10.9, 11.2], "r²SCAN+rVV10": [-0.35, 0.35, 10.2, 10.7, 11.1], "optB88-vdW": [-0.26, 0.41, 9.7, 10.2, 10.7], "RPBE": [-0.22, 0.42, 9.6, 10.2, 10.6], "bonds_at_the_saddle": "C–H 1.55 Å", "log10_prefactor": 13.8}, {"step": "CH3C(C)CCH2* → CH3C(C)CCH* + H*", "rev-vdW-DF2": [-0.32, 0.38, 10.3, 10.9, 11.2], "r²SCAN+rVV10": [-0.39, 0.34, 10.7, 11.2, 11.5], "optB88-vdW": [-0.21, 0.48, 9.3, 10.0, 10.5], "RPBE": [-0.26, 0.42, 9.9, 10.5, 10.9], "bonds_at_the_saddle": "C–H 1.52 Å", "log10_prefactor": 14.2}, {"step": "Ru(CO)2* → Ru(CO)* + CO*", "values": "as above"}, {"step": "Ru(CO)* → Ru* + CO*", "values": "as above"}, {"step": "CO* → CO(g)", "times": "3", "values": "as above"}, {"step": "2 CH* → C2H2*", "times": "1/2", "rev-vdW-DF2": [0.42, 1.22, -0.2, 2.1, 3.7], "r²SCAN+rVV10": [0.53, 1.34, -1.6, 1.0, 2.7], "optB88-vdW": [0.45, 1.23, -0.4, 2.0, 3.6], "RPBE": [0.38, 1.17, 0.3, 2.5, 4.1], "bonds_at_the_saddle": "C–C 2.09 Å", "log10_prefactor": 12.8}, {"step": "C2H2* → C2H2(g)", "times": "1/2", "rev-vdW-DF2": [3.22, 3.22, -17.1, -11.2, -7.1], "r²SCAN+rVV10": [3.5, 3.5, -20.1, -13.7, -9.2], "optB88-vdW": [3.0, 3.0, -14.8, -9.3, -5.5], "RPBE": [2.42, 2.42, -8.7, -4.2, -1.1], "log10_prefactor": 17.1}, {"step": "2 H* → H2*, with no saddle by assumption", "times": "5/2", "values": "as above"}, {"step": "H2* → H2(g)", "times": "5/2", "values": "as above"}, {"step": "Ru* → Ru(s)", "values": "as above"}]}, "by_thermodynamics": {"about": "Each reactant's most favourable overall reaction by itself or with the film, whatever its rate, among the calculated solids and this network's gases, by rev-vdW-DF2's free energy at 300 °C.", "Ru(dmbd)(CO)3": {"reaction": "Ru(dmbd)(CO)3(g) → Ru(s) + 5 C(s) + 3/2 CO2(g) + 5/2 CH4(g)", "electronic energy, and free energy at 200, 300 and 400 °C with each gas at 1 bar, in eV": {"rev-vdW-DF2": [-3.3, -4.96, -5.27, -5.58], "r²SCAN+rVV10": [-3.36, -5.02, -5.33, -5.63], "optB88-vdW": [-3.24, -4.9, -5.21, -5.51], "RPBE": [-2.76, -4.42, -4.73, -5.03]}, "agreement": "The functionals agree on the sign at 300 °C, where they differ by up to 0.60 eV, or 12% of its mean size."}, "O2": {"reaction": "Ru(s) + O2(g) → RuO2(s)", "electronic energy, and free energy at 200, 300 and 400 °C with each gas at 1 bar, in eV": {"rev-vdW-DF2": [-3.52, -2.56, -2.37, -2.18], "r²SCAN+rVV10": [-3.73, -2.77, -2.58, -2.4], "optB88-vdW": [-3.79, -2.83, -2.64, -2.45], "RPBE": [-2.5, -1.54, -1.35, -1.16]}, "agreement": "The functionals agree on the sign at 300 °C, where they differ by up to 1.29 eV, or 58% of its mean size."}, "CH3OH": {"reaction": "CH3OH(g) → 1/4 CO2(g) + 3/4 CH4(g) + 1/2 H2O(g)", "electronic energy, and free energy at 200, 300 and 400 °C with each gas at 1 bar, in eV": {"rev-vdW-DF2": [-0.68, -0.99, -1.04, -1.09], "r²SCAN+rVV10": [-0.7, -1.01, -1.06, -1.11], "optB88-vdW": [-0.68, -0.99, -1.04, -1.1], "RPBE": [-0.78, -1.09, -1.15, -1.2]}, "agreement": "The functionals agree on the sign at 300 °C, where they differ by up to 0.11 eV, or 10% of its mean size."}}, "decomposition_in_the_gas": {"method": "Single points in Gaussian bases in our DFT code, on PBE0-D3(BJ) structures, for the single steps that a search with the learned potential OrbMol-v2 found likeliest. Saddles have transition-state theory's rates, and bonds that break without one a ceiling, from rejoining at every collision. The rates are for 10 Pa of the vapour in 100 Pa of N2, and are forward ones alone, so less is lost where the products rejoin. Surfaces, chains and routes of several steps aren't counted, and can be far faster. Against 5 measured rates of silanes' and aluminium alkyls' eliminations at high pressure, the rates were off by a mean factor of 18.1 in ωB97M-V, 19.8 in PBE0-D3(BJ) and 86.0 in r²SCAN-D4. As free-energy barriers, in ωB97M-V, 8 differences between them of over 0.2 eV (0.68 on average) were 29% off, and 100% had the right sign. So ωB97M-V missed our pass mark (tenfold, with differences under 50% off and 85% right in sign). No transition metal's rate was checked, nor the slowing at low pressure. These rates aren't in the simulation.", "Ru(dmbd)(CO)3": {"fastest_at_400_°C": "Ru(dmbd)(CO)3 → Ru(dmbd)(CO)2 + CO", "log10 of a ceiling on the calculated channels' forward rate per second at 200, 300 and 400 °C": {"ωB97M-V": [0.7, 3.8, 5.8], "PBE0-D3(BJ)": [-1.4, 2.1, 4.5], "r²SCAN-D4": [-1.9, 1.7, 4.2], "ωB97M(2)": [-1.0, 2.4, 4.8], "CCSD(T)": [0.2, 3.4, 5.5]}}, "O2": {"fastest_at_400_°C": "O2 → 2 O", "log10 of a ceiling on the calculated channels' forward rate per second at 200, 300 and 400 °C": {"ωB97M-V": [-48.3, -38.7, -32.0], "PBE0-D3(BJ)": [-49.1, -39.4, -32.5], "r²SCAN-D4": [-51.4, -41.2, -34.1], "ωB97M(2)": [-47.9, -38.4, -31.7], "CCSD(T)": [-45.8, -36.6, -30.2]}}, "CH3OH": {"fastest_at_400_°C": "CH3OH → CH3 + OH", "log10 of a ceiling on the calculated channels' forward rate per second at 200, 300 and 400 °C": {"ωB97M-V": [-27.2, -20.1, -15.0], "PBE0-D3(BJ)": [-26.3, -19.3, -14.4], "r²SCAN-D4": [-24.5, -17.9, -13.2], "ωB97M(2)": [-27.5, -20.3, -15.2], "CCSD(T)": [-26.8, -19.7, -14.8]}}}}, "simulated_growth": {"about": "Simulated every 25 °C. Growth is the metal's atoms a nm² in the last cycle, and counts from 0.15. It's unlimited, as in chemical vapour deposition, if it's over 30 or if a dose of the precursor by itself still deposits over a quarter as much after 200 to 1,900 s of it, on the shared steps, which lack any traps or routes that this cycle's add. That deposit may then still be changing, by tenfold or more. What one reactant deposits otherwise is named at about that share, and etching is a net loss of the metal. Such rates assume an endless supply of gas. Self-limited growth needn't be saturated, since the cycle may clear the residues that stop a reactant by itself. A window is where growth is self-limited, the metal's share of the deposit is within 9 at.% of the film's, the precursor doesn't go on depositing with its residues, and no foreign solid is named. One is named only if it's favoured at the end of every dose (in unlimited growth, of the precursor's), among the elements and the incomplete set of compounds, nearly all binary, that were calculated. The face also has to hold over one atom a nm² of each of its foreign elements, even if only in whole ligands, so a solid may be favoured within a window too. Of several, the one that gains most for each of its atoms is named, though another may be more stable. All four functionals put every checked deposition from a halide, a carbonyl or RuO4 too far uphill, by about half of its enthalpy's mean size, so a lack of growth, or etching, may be false even where they agree.", "doubt": "The precursor's carbon has no sink in the model's main runs, so any that stays shuts the face, and limits the growth by assumption. A lack of deposition by the precursor alone, or a window's upper end, is therefore no sign that it's stable. In the other limit, if its carbon can also become graphite with no barrier, which may be too easy, the precursor alone first goes on depositing at 275 °C in rev-vdW-DF2. Only bare C atoms and chains become graphite, so any other fragments can jam the face, and delay that by over 100 K. RuO2 leaves as fast as its vapour pressure in the model allows at 500 °C in RPBE. That rate is an upper bound, and the pressure can be several powers of ten off, so any etching, onset or end of growth there is unsure. Whether rev-vdW-DF2 has a window rests on which adsorbates are assumed to crowd each other.", "rev-vdW-DF2": {"outcomes": {"50 to 125 °C": "no growth of Ru, with solid RuO2 favoured", "150 °C": "no growth of Ru", "175 to 650 °C": "self-limited growth"}, "°C": [100, 150, 200, 250, 300, 350, 400], "Ru in a cycle": [0, 0.093, 2.9, 2.9, 2.6, 2.2, 2.2], "Ru from the precursor alone, with no sink for its carbon": [0.0057, 0, 0, 0, 0, 0, 0.035], "the same if its residues can form solids": [0.0057, 0, 0, 0, 0, 0, 0.06], "Ru from the precursor alone, if its residues can form solids, and its carbon graphite, with no barrier": [0.013, 0, 0, 0.0069, 3.7, 5.2, 38], "C left in broken ligands by its first dose": [9.9, 16, 17, 18, 17, 17, 17], "at_150_°C_where_the_cycles_give_no_growth": {"left_on_each_nm2": {"O*": 11, "CHCCC*": 3.9, "H*": 0.38, "CH2C(C)CC*": 0.23}, "most_limiting_step": "CHCCC* → CHC* + C2*, in the dose and purge of O2. Its barrier on the bare face is 1.25 eV. Made ten times faster both ways, it raises the growth a few cycles later from 0.093 to 0.84, the most of 43 tried that pile up no residue. Over the last 20 of 200 more cycles the mean growth is 0.81 with that haste, and 0.093 without."}}, "r²SCAN+rVV10": {"outcomes": {"50 to 150 °C": "no growth of Ru, with solid RuO2 favoured", "175 °C": "no growth of Ru", "200 to 500 °C": "self-limited growth", "525 to 650 °C": "self-limited growth; the precursor by itself deposits more if its residues can form RuC (which is unstable to its elements at 300 °C, and so stands for an impure film)"}, "°C": [100, 150, 200, 250, 300, 350, 400], "Ru in a cycle": [0, 0, 1.3, 3.0, 2.9, 2.5, 2.0], "Ru from the precursor alone, with no sink for its carbon": [0.008, 0, 0, 0, 0, 0, 0.0066], "Ru from the precursor alone, if its residues can form solids, and its carbon graphite, with no barrier": [0.0092, 0, 0, 0, 3.7, 4.0, 9.9], "C left in broken ligands by its first dose": [10, 12, 18, 18, 18, 17, 17], "at_175_°C_where_the_cycles_give_no_growth": {"left_on_each_nm2": {"O*": 12, "H*": 3.0, "CH2C(C)CC*": 2.0, "CHCCC*": 1.5}, "most_limiting_step": "CH2C(C)CC* → CH2CCC* + C*, in the dose and purge of O2. Its barrier on the bare face is 1.39 eV. Made ten times faster both ways, it raises the growth a few cycles later from 0.13 to 0.39, the most of 42 tried that pile up no residue. Over the last 20 of 200 more cycles the mean growth is 0.39 with that haste, and 0.13 without."}}, "optB88-vdW": {"outcomes": {"50 to 175 °C": "no growth of Ru, with solid RuO2 favoured", "200 to 425 °C": "self-limited growth", "450 to 650 °C": "self-limited growth; the precursor by itself deposits more if its residues can form RuC (which is unstable to its elements at 300 °C, and so stands for an impure film)"}, "°C": [100, 150, 200, 250, 300, 350, 400], "Ru in a cycle": [0, 0, 0.58, 2.9, 2.7, 2.2, 2.1], "Ru from the precursor alone, with no sink for its carbon": [0, 0, 0, 0, 0, 0.011, 0.17], "the same if its residues can form solids": [0, 0, 0, 0, 0, 0.012, 0.24], "Ru from the precursor alone, if its residues can form solids, and its carbon graphite, with no barrier": [0, 0, 0, 0, 3.6, 4.8, 28], "C left in broken ligands by its first dose": [10, 17, 17, 17, 17, 17, 17], "at_175_°C_where_the_cycles_give_no_growth": {"left_on_each_nm2": {"O*": 16, "CHCCC*": 4.0, "CH2C(C)CC*": 0.2}}}, "RPBE": {"outcomes": {"50 to 75 °C": "no growth of Ru, with solid C favoured", "100 to 150 °C": "no growth of Ru, with solid RuO2 favoured", "175 to 350 °C": "self-limited growth", "375 °C": "no growth of Ru", "400 to 425 °C": "self-limited growth", "450 °C": "no growth of Ru", "475 to 650 °C": "etching"}, "°C": [100, 150, 200, 250, 300, 350, 400], "Ru in a cycle": [0, 0, 2.1, 2.1, 1.8, 0.2, 0.21], "Ru from the precursor alone, with no sink for its carbon": [0, 0, 0, 0, 0, 0, 0], "Ru from the precursor alone, if its residues can form solids, and its carbon graphite, with no barrier": [0, 0, 0.59, 4.9, 51, 190, 560], "C left in broken ligands by its first dose": [6.9, 11, 12, 11, 8.9, 5.8, 4.1], "at_150_°C_where_the_cycles_give_no_growth": {"left_on_each_nm2": {"O*": 15, "CHCCC*": 2.9, "RuO(dmbd)*": 0.75}, "most_limiting_step": "The face is still slowly filling with C and O, of which the doses remove less than they bring."}}, "rev-vdW-DF2, if every adsorbate crowds every other": {"50 to 200 °C": "no growth of Ru, with solid RuO2 favoured", "225 to 375 °C": "no growth of Ru, with solid C favoured", "400 °C": "no growth of Ru, with solid C favoured; the precursor by itself deposits more if its residues can form RuC (which is unstable to its elements at 300 °C, and so stands for an impure film)", "425 to 500 °C": "unlimited growth, with solid C favoured; the precursor by itself deposits more if its residues can form RuC (which is unstable to its elements at 300 °C, and so stands for an impure film)", "525 °C": "self-limited growth; the precursor by itself deposits more if its residues can form RuC (which is unstable to its elements at 300 °C, and so stands for an impure film)", "550 to 650 °C": "etching; the precursor by itself deposits more if its residues can form RuC (which is unstable to its elements at 300 °C, and so stands for an impure film)"}}, "one_simulated_cycle": {"about": "Cycle 3 of rev-vdW-DF2's simulation at 300 °C, on each nm². Only the largest amounts are given.", "doses": [{"dose": "Ru(dmbd)(CO)3", "gases_given_off_less_taken_up": {"CO(g)": 9.6, "H2(g)": 7.8, "Ru(dmbd)(CO)3(g)": -2.6}, "left_after_its_purge": {"O*": 3.8, "CH2C(C)C(C)CH2*": 2.6, "CHCC*": 0.39}}, {"dose": "O2", "gases_given_off_less_taken_up": {"O2(g)": -23, "CO2(g)": 17, "H2(g)": 5.3, "CO(g)": 0.19, "H2O(g)": 0.19}, "left_after_its_purge": {"O*": 16}}, {"dose": "CH3OH", "gases_given_off_less_taken_up": {"H2(g)": 350, "CH3OH(g)": -180, "CO(g)": 160, "CO2(g)": 13, "H2O(g)": 0.038, "HCHO(g)": 0.0099}, "left_after_its_purge": {"O*": 3.8, "CO*": 1.6, "C*": 1.3}}]}, "simulated_window_up_to_400_°C": {"rev-vdW-DF2": "175 to 400 °C", "r²SCAN+rVV10": "200 to 400 °C", "optB88-vdW": "200 to 400 °C", "RPBE": "175 to 350 and 400 °C", "agreement": "All have one, and share 200 to 350 and 400 °C.", "rev-vdW-DF2, if every adsorbate crowds every other": "none", "what the precursor's own deposition leaves of each window if its carbon can also become graphite with no barrier": {"rev-vdW-DF2": "175 to 250 °C", "r²SCAN+rVV10": "200 to 250 °C", "optB88-vdW": "200 to 250 °C", "RPBE": "175 °C"}, "caveat": "Within rev-vdW-DF2's window, a long dose of the precursor by itself favours solid C. It might go on decomposing on that solid, which the model can't show, so a real window may end far lower.", "solids_within_a_cycle": "At 300 °C rev-vdW-DF2 favours solid C after Ru(dmbd)(CO)3, by 0.95 eV an atom; and RuO2 after O2, by 0.68 eV an atom; and C after CH3OH, by 0.35 eV an atom. The model keeps such atoms on top, for another dose to remove, so a real film may be less pure, or that solid."}}